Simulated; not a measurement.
{"material": "amorphous SiO₂/largely crystalline HfO₂ with an oxide layer of 75% Ag and 25% Mo", "family": "dipole layers between amorphous silica and largely crystalline hafnia", "design": {"dopant": "Mo", "codopant": "Ag", "share": 75}, "added_cations_1e14_per_cm2": {"Ag": 5.44, "Mo": 1.81}, "method": "Learned potentials made this structure. NEP89 quenched the two films, and PET-MAD relaxed them, and then, with every mass set to 25 u, melted the middle of the stack at 5000 K, held it at 3200 K for 4.5 ps, cooled it to 1400 K in 9 ps and then to 100 K, and relaxed it. r²SCAN at 500 eV (PAW, Γ point, dipole correction) then relaxed it for up to 12 steps, towards 0.12 eV/Å. Atoms tagged 0 stayed where the potentials put them, and those tagged 2 moved as one body. The undoped stacks' and crystalline oxides' values were calculated beforehand in the DFT code, with the same PAW files. A threshold shift is the vacuum step of a blank, which is the same stack with a layer of HfO₂, less this stack's.", "check_against_measurements": "This method missed its check: for six elements, differences between mean shifts were 0.32 V off, where 0.25 was allowed and predicting no change gives 0.44. That supports a large change's direction, and not its size. The other quantities are unchecked. No measured shift was compared for Ag. No measured shift was compared for Mo.", "limits": "There is no silicon channel, gate metal or fixed charge, and the layer was put at the interface by hand. The potentials have no explicit long-range electrostatics. PET-MAD's energies favour large dipoles more than r²SCAN's do, so it probably exaggerates differences between layers. The slab's free faces can set its gap. The melt's height is fixed by an assumed volume for each oxide, which the added thickness mostly repeats.", "note": "This is one small glass. Its step scatters from glass to glass by 0.6 to 1.2 V, depending on the layer, so only the mean of many is a prediction. A state's shares are as the DFT code divides it among the atoms, and another division would give other shares.", "zero_of_the_shifts": "The blank only adds HfO₂ to HfO₂, which should shift nothing, yet its vacuum step lies 0.26 ± 0.05 V from that of the stack with no layer, for an unknown cause. So the zero of these shifts is unsure by about that much, and those from the blank were mostly more negative than the measured ones.", "threshold_shift_of_all_cells_V": {"mean": -0.892, "standard_error": 0.084, "cells": 124, "mean_from_the_stack_with_no_layer": -0.617}, "r2SCAN": {"vacuum_step_hafnia_less_silica_eV": -1.205, "slab_gap_eV": 1.568, "highest_filled_state_shares": {"O": 0.38, "Si": 0.01, "Hf": 0.02, "Mo": 0.0, "Ag": 0.59}, "lowest_empty_state_shares": {"O": 0.33, "Si": 0.01, "Hf": 0.03, "Mo": 0.01, "Ag": 0.62}, "threshold_shift_V": -0.794, "largest_force_left_eV_per_angstrom": 0.942, "dopants": {"Ag": {"effective_coordination_number": 3.05, "oxygen_bond_angstrom": 2.323, "share_of_its_oxygens_on_Si": 0.27, "share_of_its_oxygens_on_Hf": 0.53}, "Mo": {"effective_coordination_number": 3.83, "oxygen_bond_angstrom": 1.793, "share_of_its_oxygens_on_Si": 0.0, "share_of_its_oxygens_on_Hf": 0.5}}, "Si_O_Si_bridges": 47, "oxygens_on_one_Si": 2, "O_O_bonds": 0}, "HSE06_on_that_structure": {"vacuum_step_hafnia_less_silica_eV": -1.307, "slab_gap_eV": 2.501}, "structure_from_the_learned_potentials": {"cell_angstrom": [10.5, 10.5, 29.0], "elements": "O O O O Si O O Si O O O Si O O Si O O Si O O O O O O O O O O Si O Si O Si O O Si O Si O O O O Si O Si O O Si O O Si Si Si O O Si O O O O O Si Si O Si Si O Si Si Si O O O O O O O O O O O Hf Hf O Hf Hf O O O O O O O O O O O O O Hf O Hf O Hf O O O Hf O O O O Hf O O O O O Hf O Hf O Hf Hf Hf Hf Hf Hf Hf Hf O O O Hf Hf O O Hf O O O Hf O Hf O Mo Ag Ag Ag O O O Ag O O Ag O O Mo Ag O", "tags": "10111101010011110011001101001001100010001001010101010111000000010100100111211111222121211122212122222212121112221111221211211111212212222222111211111111111111111", "positions_angstrom": [[1.269, 1.889, 9.945], [8.316, 8.392, 5.409], [6.428, 3.185, 10.176], [0.903, 0.289, 12.005], [1.279, 1.802, 11.582], [8.644, 4.628, 12.152], [6.318, 6.711, 5.231], [4.165, 2.305, 11.57], [1.421, 1.264, 5.484], [6.532, 0.584, 10.105], [6.534, 1.057, 5.909], [5.37, 5.598, 5.922], [4.439, 7.356, 11.94], [4.498, 4.925, 9.277], [8.53, 8.714, 11.454], [0.171, 2.858, 12.108], [9.181, 1.003, 5.551], [1.27, 0.757, 8.781], [7.817, 9.842, 12.339], [6.478, 3.521, 15.149], [0.269, 9.429, 5.685], [5.67, 9.144, 5.717], [8.044, 7.292, 12.121], [3.365, 7.275, 9.357], [2.613, 5.385, 7.525], [6.482, 5.625, 10.938], [7.86, 4.992, 8.087], [8.038, 2.604, 7.267], [5.459, 4.472, 10.464], [3.978, 0.631, 5.685], [2.709, 4.539, 6.141], [9.013, 6.135, 10.049], [3.643, 8.097, 10.76], [3.137, 3.019, 6.438], [5.168, 0.045, 7.983], [8.206, 8.943, 8.309], [1.116, 9.84, 9.546], [0.126, 0.5, 6.068], [1.202, 4.577, 5.549], [2.591, 0.856, 7.855], [2.728, 2.08, 12.253], [9.595, 8.329, 7.731], [6.825, 8.054, 5.992], [4.392, 3.912, 11.565], [2.78, 1.459, 6.354], [4.454, 9.433, 10.285], [8.992, 4.563, 5.747], [8.024, 5.897, 11.335], [10.44, 6.802, 5.757], [5.563, 1.726, 12.232], [10.389, 5.257, 6.23], [0.966, 9.435, 11.113], [3.793, 6.082, 8.366], [10.138, 8.636, 11.482], [9.46, 3.622, 9.849], [6.752, 1.85, 11.08], [3.939, 5.173, 5.254], [8.042, 10.459, 7.744], [7.034, 8.044, 7.621], [0.086, 0.824, 7.68], [4.993, 6.322, 7.323], [9.786, 8.22, 6.115], [7.77, 4.099, 6.737], [8.098, 8.855, 9.897], [9.235, 4.966, 8.956], [5.028, 0.262, 9.569], [6.305, 4.276, 6.079], [5.329, 0.082, 6.36], [9.267, 3.302, 11.435], [7.97, 1.132, 6.632], [10.423, 5.112, 7.864], [2.222, 8.5, 11.437], [7.212, 7.072, 20.034], [9.907, 3.603, 20.055], [5.782, 7.09, 23.715], [7.207, 3.614, 19.856], [4.658, 3.544, 20.064], [7.203, 0.23, 19.494], [4.709, 0.096, 20.157], [1.981, 6.934, 19.468], [8.545, 1.839, 21.953], [1.825, 8.836, 23.342], [4.411, 0.087, 22.242], [4.663, 1.735, 18.182], [9.658, 3.589, 22.242], [5.983, 5.36, 19.622], [5.823, 5.334, 21.759], [5.464, 0.867, 15.529], [8.482, 0.105, 16.26], [4.703, 7.216, 19.969], [8.224, 7.085, 23.768], [2.972, 0.087, 23.766], [3.296, 5.337, 21.954], [1.944, 0.06, 20.028], [0.531, 7.089, 23.714], [2.117, 1.74, 18.116], [5.782, 3.586, 23.717], [0.574, 8.835, 21.757], [2.973, 3.586, 23.769], [1.824, 5.336, 23.341], [8.224, 0.086, 23.766], [7.077, 8.836, 23.343], [0.294, 6.415, 15.666], [1.825, 1.834, 23.342], [9.891, 5.42, 18.218], [0.573, 5.337, 21.755], [9.96, 8.688, 18.148], [0.847, 8.78, 19.616], [6.98, 2.461, 17.63], [3.295, 1.838, 21.953], [8.547, 8.836, 21.953], [8.544, 5.338, 21.952], [8.607, 7.063, 18.594], [4.757, 9.043, 18.119], [1.941, 3.576, 19.885], [1.395, 4.026, 14.954], [8.223, 3.588, 23.769], [5.823, 1.829, 21.76], [3.583, 7.313, 18.133], [0.572, 1.828, 21.758], [3.347, 3.488, 18.378], [7.435, 8.648, 18.057], [7.075, 1.835, 23.344], [6.106, 8.878, 19.636], [3.331, 0.113, 18.612], [0.83, 5.276, 19.649], [0.68, 1.788, 19.631], [8.646, 3.69, 18.33], [4.41, 3.588, 22.246], [6.073, 1.912, 19.655], [2.973, 7.086, 23.767], [5.823, 8.834, 21.759], [9.961, 10.497, 20.042], [9.661, 0.088, 22.24], [7.076, 5.336, 23.344], [3.295, 8.837, 21.952], [0.532, 3.589, 23.711], [4.41, 7.089, 22.243], [5.783, 0.088, 23.715], [0.532, 0.087, 23.714], [9.626, 1.814, 18.265], [8.752, 10.356, 18.159], [4.085, 3.321, 16.357], [9.661, 7.087, 22.24], [4.426, 5.337, 18.271], [5.657, 2.441, 16.25], [5.561, 5.533, 15.824], [4.043, 7.196, 14.03], [8.062, 10.047, 14.366], [4.114, 1.524, 10.108], [9.443, 3.846, 16.324], [9.975, 7.082, 20.154], [5.44, 9.109, 15.74], [4.118, 7.193, 16.154], [2.254, 8.967, 18.045], [5.862, 8.876, 12.807], [7.35, 5.449, 18.038], [8.246, 2.049, 11.651], [0.548, 4.814, 16.189], [8.97, 2.004, 15.284], [1.819, 4.802, 17.649]]}, "structure_after_r2SCAN": {"cell_angstrom": [10.5, 10.5, 29.0], "elements": "O O O O Si O O Si O O O Si O O Si O O Si O O O O O O O O O O Si O Si O Si O O Si O Si O O O O Si O Si O O Si O O Si Si Si O O Si O O O O O Si Si O Si Si O Si Si Si O O O O O O O O O O O Hf Hf O Hf Hf O O O O O O O O O O O O O Hf O Hf O Hf O O O Hf O O O O Hf O O O O O Hf O Hf O Hf Hf Hf Hf Hf Hf Hf Hf O O O Hf Hf O O Hf O O O Hf O Hf O Mo Ag Ag Ag O O O Ag O O Ag O O Mo Ag O", "tags": "10111101010011110011001101001001100010001001010101010111000000010100100111211111222121211122212122222212121112221111221211211111212212222222111211111111111111111", "positions_angstrom": [[1.293, 1.894, 9.94], [8.316, 8.392, 5.409], [6.421, 3.206, 10.176], [0.88, 0.298, 11.992], [1.308, 1.793, 11.574], [8.727, 4.633, 12.134], [6.318, 6.711, 5.231], [4.191, 2.284, 11.583], [1.421, 1.264, 5.484], [6.566, 0.598, 10.083], [6.534, 1.057, 5.909], [5.37, 5.598, 5.922], [4.406, 7.255, 11.851], [4.495, 4.964, 9.32], [8.565, 8.729, 11.482], [0.213, 2.874, 12.085], [9.181, 1.003, 5.551], [1.27, 0.757, 8.781], [7.876, 9.838, 12.408], [6.556, 4.68, 14.139], [0.269, 9.429, 5.685], [5.67, 9.144, 5.717], [8.079, 7.296, 12.145], [3.337, 7.316, 9.287], [2.613, 5.385, 7.525], [6.511, 5.619, 10.963], [7.86, 4.992, 8.087], [8.038, 2.604, 7.267], [5.453, 4.494, 10.503], [3.978, 0.631, 5.685], [2.709, 4.539, 6.141], [9.022, 6.129, 10.051], [3.67, 8.085, 10.703], [3.137, 3.019, 6.438], [5.168, 0.045, 7.983], [8.206, 8.943, 8.309], [1.1, 9.845, 9.541], [0.126, 0.5, 6.068], [1.202, 4.577, 5.549], [2.591, 0.856, 7.855], [2.752, 2.042, 12.265], [9.595, 8.329, 7.731], [6.825, 8.054, 5.992], [4.394, 3.891, 11.584], [2.78, 1.459, 6.354], [4.53, 9.404, 10.265], [8.992, 4.563, 5.747], [8.043, 5.913, 11.345], [10.44, 6.802, 5.757], [5.606, 1.717, 12.226], [10.389, 5.257, 6.23], [0.979, 9.438, 11.109], [3.793, 6.082, 8.366], [10.172, 8.613, 11.48], [9.479, 3.611, 9.82], [6.768, 1.867, 11.05], [3.939, 5.173, 5.254], [8.042, 10.459, 7.744], [7.034, 8.044, 7.621], [0.086, 0.824, 7.68], [4.993, 6.322, 7.323], [9.786, 8.22, 6.115], [7.77, 4.099, 6.737], [8.119, 8.856, 9.911], [9.235, 4.966, 8.956], [5.058, 0.252, 9.569], [6.305, 4.276, 6.079], [5.329, 0.082, 6.36], [9.311, 3.29, 11.395], [7.97, 1.132, 6.632], [10.423, 5.112, 7.864], [2.284, 8.572, 11.42], [7.237, 9.007, 19.241], [9.923, 5.492, 19.365], [5.81, 9.045, 23.006], [7.217, 5.56, 19.104], [4.676, 5.527, 19.36], [7.196, 2.173, 18.77], [4.719, 2.04, 19.44], [1.949, 8.889, 18.807], [8.572, 3.793, 21.243], [1.852, 10.79, 22.632], [4.438, 2.042, 21.533], [4.617, 3.739, 17.546], [9.686, 5.544, 21.532], [5.979, 7.322, 18.912], [5.85, 7.288, 21.05], [5.091, 2.518, 15.206], [8.542, 2.005, 15.492], [4.725, 9.14, 19.307], [8.251, 9.04, 23.058], [3.0, 2.041, 23.056], [3.323, 7.292, 21.244], [1.961, 2.048, 19.318], [0.559, 9.043, 23.004], [2.111, 3.714, 17.374], [5.81, 5.541, 23.007], [0.602, 10.79, 21.047], [3.0, 5.541, 23.06], [1.851, 7.291, 22.632], [8.251, 2.041, 23.056], [7.104, 10.79, 22.633], [-0.451, 8.633, 15.486], [1.852, 3.789, 22.632], [9.815, 7.276, 17.624], [0.6, 7.292, 21.046], [9.939, 10.679, 17.452], [0.827, 10.761, 18.918], [7.0, 4.318, 16.873], [3.323, 3.792, 21.243], [8.574, 10.79, 21.243], [8.571, 7.292, 21.242], [8.635, 9.017, 17.788], [4.724, 10.95, 17.442], [1.967, 5.552, 19.144], [1.333, 6.949, 14.134], [8.251, 5.543, 23.06], [5.85, 3.783, 21.05], [3.507, 9.264, 17.466], [0.6, 3.782, 21.048], [3.365, 5.467, 17.639], [7.409, 10.604, 17.293], [7.103, 3.789, 22.634], [6.105, 10.812, 18.92], [3.328, 2.074, 17.882], [0.824, 7.223, 18.97], [0.704, 3.748, 18.908], [8.643, 5.56, 17.618], [4.437, 5.542, 21.536], [6.06, 3.852, 18.955], [3.0, 9.041, 23.057], [5.851, 10.789, 21.05], [9.97, 12.47, 19.33], [9.688, 2.042, 21.531], [7.103, 7.291, 22.634], [3.323, 10.791, 21.243], [0.56, 5.543, 23.002], [4.438, 9.043, 21.533], [5.81, 2.042, 23.006], [0.559, 2.042, 23.004], [9.644, 3.749, 17.521], [8.739, 12.321, 17.42], [4.328, 5.388, 15.646], [9.688, 9.042, 21.531], [4.399, 7.305, 17.596], [5.662, 4.147, 15.509], [5.794, 7.63, 15.451], [3.586, 7.887, 13.769], [8.263, 11.068, 14.054], [4.131, 1.496, 10.125], [9.563, 5.782, 15.588], [9.955, 9.055, 19.42], [5.67, 10.56, 15.213], [3.742, 9.067, 15.527], [2.21, 10.938, 17.373], [5.936, 8.851, 12.799], [7.304, 7.385, 17.226], [8.274, 2.056, 11.605], [0.363, 7.076, 15.566], [8.893, 3.839, 14.422], [1.736, 6.837, 16.908]]}, "run_times": ["melt and quench of 2 cells with the learned potential PET-MAD, 64 runs (161 atoms): 1,907 to 6,423 s each on 4 vCPUs (AMD EPYC, Intel Xeon).", "r²SCAN relaxation, 124 runs (161 atoms): 119 to 1,151 s each on 16 vCPUs (AMD EPYC, Intel Xeon).", "HSE06 single point, 4 runs (161 atoms): 482 to 932 s each on 16 vCPUs (AMD EPYC, Intel Xeon)."]}